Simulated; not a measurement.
{"formula": "MnPd5Cu6", "space_group": "Immm", "property": "Bader charges", "method": {"name": "r²SCAN, with Bader's analysis of the density", "program": "our DFT code", "known_error": "In our tests on over 100 crystals, our DFT code's and VASP's mean charges of an element differed by 0.01 e in the median, and by about 0.3 e at most, in perchlorates, where our DFT code's match a calculation with all the electrons."}, "notes": ["Sites are numbered by element in the order of the structure's list, and are given only where an element's atoms differ by 0.05 e or more.", "A Bader charge is not an oxidation state: in a salt it's usually smaller, and in an alloy it also counts how the atoms share the space.", "Our own script averages the atoms' charges, and gives any maximum of the density on a bond between two like atoms of a non-metal or metalloid to those atoms.", "Electrons between the atoms, as in an electride, count as an atom's unless the density has a maximum there.", "The remaining notes are on the crystal's structure and ground state.", "r²SCAN can give a metal moments that are too large, or that the real one lacks, and can choose the wrong order."], "values": {"mean_charges_e": {"Mn": 0.86, "Pd": -0.35, "Cu": 0.15}, "charges_of_unlike_sites_e": {"Pd1": -0.31, "Pd2": -0.28, "Pd3": -0.43, "Cu1": 0.11, "Cu2": 0.16}, "mean_basin_volumes_Å3": {"Mn": 11.2, "Pd": 15.9, "Cu": 11.5}}, "structure": {"cell": {"a": 3.945, "b": 6.823, "c": 11.833}, "sites": [["Mn", "2a", 0, 0, 0], ["Pd", "2d", 0.5, 0, 0.5], ["Pd", "4i", 0, 0, 0.3305], ["Pd", "4j", 0.5, 0, 0.1591], ["Cu", "4h", 0, 0.2423, 0.5], ["Cu", "8l", 0, 0.2537, 0.1677]], "relaxed_in": "r²SCAN", "starting_structure": "a calculated one from the Alexandria database"}, "ground_state": {"method": "r²SCAN", "program": "our DFT code", "energy_above_hull_meV_per_atom": 44, "magnetic_order": "antiferromagnetic"}, "run_times": {"this_property": ["Our DFT code, r²SCAN single point with Bader charges (24 atoms, 270 k-points, spin-polarised): 51 s on 16 vCPUs (AMD EPYC)."]}}